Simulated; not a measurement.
{"formula": "Ge3(BF4)F5", "space_group": "P2_1/c", "property": "refractive index and optical absorption", "method": {"name": "r²SCAN+rVV10 by independent particles, moved to HSE06's gap, without excitons, local fields, phonons or spin–orbit coupling", "program": "dft", "known_error": "In our tests on 54 crystals with direct gaps over 1.2 eV, it missed the refractive index measured below the gap by 3% on average, while Abbe numbers were about a quarter too high, and absorption near the edge was often only half the measured."}, "notes": ["Local fields would lower the index and the absorption most for light polarised perpendicular to its layers. In our tests on four layered semiconductors, that index less the one within the layers was 0.2 to 0.6 too high, so a large birefringence may be half the real one, and a small one many times too small or of the wrong sign.", "The onsets rest on HSE06's gap, which is too narrow in such halides, and leave out excitons, which lower a real edge and so take back part of that error. In our tests on five, that gap lay from 1.5 eV under the measured edge of absorption to 0.3 above it.", "Coordinates of k are in the reciprocal axes of the conventional cell.", "The remaining notes are on the crystal's structure and ground state.", "The gap of a halide in r²SCAN+rVV10 is typically 25 to 35% too narrow, by our tests."], "values": {"refractive_index_at_long_wavelengths": 1.63, "electronic_permittivity": 2.66, "refractive_index_at_589_nm": 1.66, "refractive_index_at_589_nm_by_polarisation": {"along b": 1.63, "at 20° from a": 1.66, "at 12° from c": 1.67}, "birefringence_at_long_wavelengths": 0.037, "birefringence_at_589_nm": 0.041, "abbe_number": 37, "onset_of_direct_absorption_at_1_per_μm_eV": 6.4, "onset_above_band_gap_eV": 0.06, "onset_of_direct_absorption_at_10_per_μm_eV": 6.51, "direct_absorption_at_589_nm_per_μm": 0, "efficiency_of_an_ideal_solar_cell_0.5_μm_thick_by_direct_absorption_percent": 0.0}, "structure": {"cell": {"a": 9.659, "b": 7.467, "c": 10.111, "beta": 97.38}, "sites": [["Ge", "4e", 0.0756, 0.181, 0.1951], ["Ge", "4e", 0.1932, 0.6627, 0.0518], ["Ge", "4e", 0.3224, 0.0915, 0.9437], ["B", "4e", 0.4195, 0.5657, 0.8079], ["F", "4e", 0.0239, 0.6297, 0.9041], ["F", "4e", 0.0666, 0.753, 0.1611], ["F", "4e", 0.1836, 0.1265, 0.7824], ["F", "4e", 0.1815, 0.6029, 0.4644], ["F", "4e", 0.2119, 0.2689, 0.5396], ["F", "4e", 0.3427, 0.0794, 0.3509], ["F", "4e", 0.3568, 0.6113, 0.6767], ["F", "4e", 0.4092, 0.7118, 0.892], ["F", "4e", 0.4433, 0.0183, 0.6962]], "relaxed_in": "r²SCAN+rVV10", "starting_structure": "a guess, made by putting other elements into another crystal's structure, and relaxing or resizing it with learned potentials"}, "ground_state": {"method": "r²SCAN+rVV10", "program": "dft", "energy_above_hull_meV_per_atom": 7, "magnetic_order": "none"}, "notes_on_the_results": {"notes": ["Every transition is moved up by 0.89 eV, which makes the least direct gap 6.39 eV, as in HSE06. The band gap in HSE06 is 6.35 eV, and without phonons nothing is absorbed between the two.", "The transition across r²SCAN+rVV10's least direct gap, at the zone-boundary point k = (0.5, 0, 0), is forbidden or nearly so: its Kane energy 2|p|²/m is under 0.01 eV. The first transition at that point whose mean Kane energy is 1 eV or more lies 0.19 eV higher.", "The polarisations' onsets lie close together: their spread, from where one reaches 1 per μm to where all do, is 0.06 eV.", "Up to 13 eV, the mean ε₂, smoothed by 0.1 eV, has peaks of 5.4 at 7.2 eV and 2.7 at 9.6 eV."]}, "run_times": {"this_property": ["HSE06 single point with band energies (52 atoms, 8 k-points, bands at 7 k-points): 43 s on 32 vCPUs (AMD EPYC).", "r²SCAN+rVV10 single point with independent-particle optics (52 atoms, 24 k-points, 381 bands, k·p interpolation between the k-points): 63 s on 16 vCPUs (AMD EPYC).", "r²SCAN+rVV10 single point with independent-particle optics (52 atoms, 24 k-points, 1 k-point for the optics, 106 empty bands): 41 s on 16 vCPUs (AMD EPYC).", "Together these used 51 vCPU-minutes."]}}